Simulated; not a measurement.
{"formula": "Ir2S3", "space_group": "Pbcn", "property": "point defect", "of": {"defect": "Ir vacancy"}, "method": {"name": "r²SCAN supercell at one k-point, searched from several starting structures in PBEsol, corrected for its size, and set against HSE06's band edges", "program": "VASP 6.6.1, with our DFT code for the band edges and the permittivity, and pydefect 0.10.1 for the correction", "known_error": "This sort of defect wasn't checked systematically, but donors' levels deeper than 0.1 eV were 0.4 eV from measured ones on average, and anion vacancies' 0.6 eV, and localised holes were up to 0.8 eV too deep; formation energies were 0.5 eV off for Schottky and Frenkel pairs, nearly all in halides, and a like calculation of neutral oxygen vacancies was 0.8 eV off."}, "notes": ["Charges from +3 to −3 were calculated, in a supercell of 80 atoms whose images lie 12.1 Å apart. There, at one mean-value k-point, away from Γ, VASP relaxed 59 defect structures with PBEsol, and then, with r²SCAN, the best at each charge that the defect held. A relaxation stops, often at its first step in the second functional, once it is predicted to gain under 4 meV more in the first or 8 meV in the second, and that gain is counted. One that runs out of steps may have up to 50 meV left. The size correction (after Kumagai and Oba) uses a static permittivity of 16.7 to 18.4 by axis.", "At a charge of −1 or above, the vacancy's holes can bond the anions around it in many ways. So further starting structures brought those anions together, or moved one towards the empty site. The most promising new structures, if any, were also relaxed in r²SCAN, and count where it finds them clearly lower. A still lower one isn't ruled out."], "caution": "Some of these results are doubtful; see the notes after them.", "structure": {"cell": {"a": 8.502, "b": 6.027, "c": 6.167}, "sites": [["Ir", "8d", 0.1078, 0.2493, 0.0297], ["S", "4c", 0, 0.5452, 0.25], ["S", "8d", 0.1502, 0.1093, 0.391]], "relaxed_in": "r²SCAN", "starting_structure": "a calculated one from the Materials Project"}, "values": {"host_band_gap_eV": 1.78, "stable_charges": [-1, -2, -3], "further_charges_may_be_stable": true, "transition_levels": [{"charges": "-1/-2", "above_valence_band_eV": null, "below_conduction_band_eV": null}, {"charges": "-2/-3", "above_valence_band_eV": 0.54, "below_conduction_band_eV": 1.24, "kind": "hole localised at the defect"}], "formation_energy_with_fermi_level_at_valence_band_top_eV": {"-1": null, "-2": 3.94, "-3": 4.47}, "formation_energy_with_fermi_level_in_mid_gap_eV": 1.81, "growth_for_these_energies": {"favours_the_defect": "most", "chemical_potentials_from_elements_at_0_K_eV": {"Ir": -0.37}, "in_equilibrium_with": ["solid IrS₂ from the Materials Project"]}, "opposite_growth": {"chemical_potentials_from_elements_at_0_K_eV": {"Ir": 0.0}, "in_equilibrium_with": ["elemental Ir"], "adds_to_formation_energy_eV": 0.37}, "unpaired_electrons": {"-2": 1, "-3": 0}}, "ground_state": {"method": "r²SCAN", "program": "our DFT code", "energy_above_hull_meV_per_atom": 0, "magnetic_order": "none"}, "notes_on_the_results": {"notes": ["Aligned by the mean electrostatic potential, HSE06's valence-band top lies 0.42 eV below r²SCAN's, and its conduction-band bottom 0.32 eV above r²SCAN's, whose gap is 1.04 eV with the supercell's settings. These values leave out spin–orbit coupling, which narrows the ground state's gap by 0.04 eV. Unless it is said below, a deep level stays put while those edges move, so its depth changes by that edge's shift.", "The level (−1/−2) isn't given: a further hole may well be held like the one before it, but this method can't show how deeply. At the level (−2/−3) the hole is localised on and around one S (one with 3 Ir neighbours). Its energy is taken from the orbital that it empties, in the distorted cell with that orbital filled, since r²SCAN would spread it out, and moves with the valence-band top from r²SCAN to HSE06. In our tests holes that spread this far over their neighbours came out 0.2 to 0.3 eV too deep in a cell of the usual size. It isn't known whether the defect can turn positive.", "At a charge of −3, its 6 nearest S (at first 2.31 to 2.42 Å away) move about 0.05 Å inwards. At a charge of −2 the defect has the localised hole. 25% of its orbital is on one S, with 37% in all on three Ir nearby. The S's 3 bonds to Ir, of 2.34 to 2.41 Å, shorten by 0.05 Å.", "The following capture's numbers are only for information, and aren't settled, since the carrier is loosely trapped, and in GaN such a one's emission came out 0.8 eV too low. At a charge of −2 the defect can capture an electron from the conduction-band bottom, which frees 1.24 eV. The atoms then move, by 1.4 amu^½ Å in mass-weighted distance, and give 0.23 eV to phonons, so the emission peaks at 1.01 eV. Of that relaxation, 0.04 eV is the correction for the cell's size, mostly for the ions' polarisation beyond it. The motion and its forces are only those within the cell. By the forces that set off that motion, the phonons' mean energy is 33 meV, and so the Huang–Rhys factor is 7.0. That makes the band 0.20 eV wide at half its height in the cold, and 0.27 eV at 300 K. The two states' parabolas cross 1.1 eV up, which is the classical barrier to capture without light. Any error in HSE06's gap passes into these energies.", "These further numbers aren't settled. States at a charge of +1, 0 and −1 aren't counted, since this method can't put a further, loosely held hole on the same footing as the trapped first one. If they are counted, then by r²SCAN's own states, at +3, +2, +1, 0, −1, −2 and −3, without the trapped one, the metastable (0/−1) lies 0.07 eV above the valence-band top, (+1/−1) lies 0.19 eV above the valence-band top, (−1/−3) lies 0.50 eV above the valence-band top and the metastable (−1/−2) lies 0.61 eV above the valence-band top. A carrier in a wide orbital is counted from its band edge there, and moves with it from r²SCAN to HSE06. The energy of so spread a hole depends on the cell. At its one k-point, the perfect crystal's highest filled level lies 0.25 eV below the valence-band top.", "Whether a charge more positive than −1 is stable isn't known, since that turns on an energy that this method can't give.", "These numbers aren't settled, and are only for information. With the Fermi level at the valence-band top, the formation energy came out at 3.75 eV or less at a charge of 0 and 3.79 eV or less at −1. A bound isn't a run's energy, but that of the next charge with a weakly bound carrier added.", "With the Fermi level less than 0.29 eV below the conduction-band bottom its energy is below zero, so it would form until it had pushed the Fermi level back.", "Another form of this crystal is 1 meV per atom lower, so this one may be unstable to a distortion that this supercell can't hold.", "The remaining notes are on the crystal's structure and ground state.", "At its size, the gap in r²SCAN is typically 20 to 40% too narrow, by our tests, and can be under half the real one."]}, "run_times": {"this_property": ["Our DFT code, r²SCAN single point (20 atoms, 36 k-points): 16 s on 4 vCPUs (AMD EPYC).", "Our DFT code, HSE06 single point with band energies (20 atoms, 64 k-points, bands at 3 k-points): 4.0 min on 16 vCPUs (AMD EPYC).", "Our DFT code, r²SCAN single point with band energies (20 atoms, 64 k-points, bands at 4 k-points): 18 s on 4 vCPUs (AMD EPYC).", "Our DFT code, r²SCAN DFPT Γ-point phonons, permittivity and Born charges with their ground state (20 atoms, 72 k-points, further k-points of its own for the field's response): 2.4 min on 16 vCPUs (AMD EPYC).", "pydefect, finite-size charge corrections, 70 runs: 2 to 4 s each on 4 vCPUs, summing to 2.7 min.", "Its runs, timed or not, include those on the perfect crystal, and any on an element, but not those behind its hull of competing phases."]}}